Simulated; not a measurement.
{"formula": "CaBi2Ta2O9", "space_group": "Cmc2_1", "property": "relaxed structure and formation energy", "method": {"name": "r²SCAN", "program": "dft", "known_error": "On oxides and halides in our tests, it missed measured formation enthalpies by 0.07 eV per atom and volumes by 1% on average. Its competing phases and elements may have used any of our builds. Put on one zero, their energies agreed within 0.13 meV per atom in nine of ten, but about one magnetic run in fifty ended in another state."}, "notes": ["A learned potential took the relaxation's first steps, and DFT finished it. No distortion of lower symmetry was looked for, except any that an order of spins or orbitals brings, so the crystal may be unstable against one.", "The values with spin–orbit coupling rest on a further run, with no atom moved. All the others leave it out. In our tests on four compounds of Pb, formation energies lay 0.12 eV per atom below measured enthalpies on average without the coupling, and 0.03 below with it.", "The hull is built from a list of measured and predicted phases of these elements, in the same method. Most of those were relaxed by a learned potential and then loosely by DFT, which in a few left the potential's cell as it was.", "In our tests the cohesive energies of 22 transition metals missed by 0.4 eV per atom on average, and a compound carries its elements' errors in proportion.", "Without spin–orbit coupling, which lowers free atoms of Tl, Pb, Bi and Po, the cohesive energy is too high.", "A label such as O1 counts that element's sites, in the structure's order.", "The formation energy is relative to fcc Ca, rhombohedral Bi, bcc Ta and O₂ molecules.", "With spin–orbit coupling a gap in r²SCAN is usually too narrow, so it needn't be nearer the real one than the gap without."], "caution": "Some of these results are doubtful; see the notes after them.", "values": {"formation_energy_eV_per_atom": -2.607, "energy_above_hull_meV_per_atom": 0, "cohesive_energy_eV_per_atom": 6.04, "band_gap_eV": 3.45, "gap_is_direct": false, "least_direct_gap_eV": 3.46, "density_g_per_cm3": 8.55, "volume_Å3_per_atom": 13.38, "magnetic_order": "none", "formation_energy_with_spin_orbit_eV_per_atom": -2.537, "band_gap_with_spin_orbit_eV": 3.3, "least_direct_gap_with_spin_orbit_eV": 3.31, "dimensions_of_bonding": 3, "is_polar": true, "nearest_neighbours_Å": {"Ta–O": 1.88, "Bi–O": 2.17, "Ca–O": 2.36}, "neighbours": {"Ca": "8 O at 2.36 to 2.56 Å [2 more O at 3.13 to 3.16 Å]", "Bi": "6 O at 2.17 to 2.57 Å", "Ta": "6 O at 1.88 to 2.10 Å [TaO₆ octahedron, uneven bonds, angles 82 to 99°]", "O1 and O2": "2 Ta at 1.95 to 2.10 Å (148 to 155° apart) and 2 Ca at 2.36 to 2.53 Å", "O3": "2 Ta at 1.92 and 2.03 Å (153° apart) and 1 Ca at 2.56 Å", "O4": "1 Ta at 1.88 Å and 2 Bi at 2.46 and 2.53 Å", "O5": "4 Bi (3 at 2.17 to 2.29 and 1 at 2.57 Å)"}, "shortest_distances_of_other_pairs_Å": {"Ca–Ta": 3.28, "Bi–Bi": 3.65, "Bi–Ta": 3.76, "Ca–Ca": 3.82, "Ta–Ta": 3.84}, "lowest_mixture_of_other_formulas": [{"formula": "Bi4Ta2O11", "space_group": "P-1", "share_of_atoms": 0.607, "formation_energy_eV_per_atom": -2.099, "structure_is_from": "the Materials Project"}, {"formula": "Ca2Ta2O7", "space_group": "P2_1", "share_of_atoms": 0.393, "formation_energy_eV_per_atom": -3.328, "structure_is_by_analogy": true}], "energy_above_that_mixture_meV_per_atom": -25}, "measured": ["Measured at an unlisted temperature: a = 24.945 Å, b = 5.429 Å and c = 5.462 Å (Shimakawa et al., Physical Review B 61, 6559, 2000; COD 1526607). The relaxed volume is 1.3% larger. In the measured cell, the relaxed fractional coordinates put every atom within 0.16 Å of its measured place.", "Measured: volume 13.21 Å³/atom (diffraction)."], "structure": {"cell": {"a": 25.101, "b": 5.435, "c": 5.491}, "sites": [["Ca", "4a", 0, 0.2447, 0], ["Bi", "8b", 0.1989, 0.2213, 0.0418], ["Ta", "8b", 0.0815, 0.2525, 0.4659], ["O", "4a", 0, 0.3274, 0.4297], ["O", "8b", 0.0615, 0.0371, 0.7342], ["O", "8b", 0.0858, 0.4483, 0.1515], ["O", "8b", 0.1543, 0.1722, 0.4522], ["O", "8b", 0.251, 0.484, 0.2635]], "relaxed_in": "r²SCAN", "before_relaxation": {"source": "a measured one from the Crystallography Open Database", "space_group": "Cmc2_1", "cell": {"a": 24.945, "b": 5.429, "c": 5.462}, "sites": [["Ca", "4a", 0, 0.2484, 0], ["Bi", "8b", 0.1989, 0.2251, 0.0135], ["Ta", "8b", 0.0832, 0.251, 0.4715], ["O", "4a", 0, 0.3175, 0.4425], ["O", "8b", 0.0639, 0.0362, 0.7445], ["O", "8b", 0.0858, 0.449, 0.1577], ["O", "8b", 0.1556, 0.18, 0.4701], ["O", "8b", 0.2498, 0.4952, 0.2465]]}}, "notes_on_the_results": {"notes": ["Through its 8 O, Ca shares faces with 2 Ta, edges with 2 Ca and 4 Ta, and corners with 2 Ca and 2 Ta. Through its 6 O, Bi shares edges with 6 Bi, and corners with 2 Bi (Bi–O–Bi 115°) and 2 Ta. Through its 6 O, Ta shares a face with 1 Ca, edges with 2 Ca, and corners with 1 Ca, 2 Bi and 5 Ta (Ta–O–Ta 148 to 155°).", "Learned potentials relaxed some other structures of this formula and put them higher, and DFT didn't calculate them, so one may still be lower. The nearest is in space group P-1, and is estimated to lie about 40 meV per atom higher.", "The relaxed crystal is itself among the listed phases, one from the Materials Project, and the Materials Project or the COD lists a sample in its space group.", "No moments survive from a start with parallel spins.", "The band gap is indirect, from the zone-boundary point k = (1, 0, 0) to Γ. At their nearest, the two edges' k-points lie 0.25 Å⁻¹ apart. The least direct gap lies at the zone-boundary point k = (1, 0, 0). Here k is in the reciprocal axes of the conventional cell.", "Without spin–orbit coupling, a wide gap in r²SCAN of an oxide of Bi is typically within about 10% of the measured edge of absorption."]}, "run_times": {"relaxation_and_ground_state": ["The learned potential PET-MAD, first guess at the structure, which DFT may not use (28 atoms): 12 s on 4 vCPUs (Intel Xeon).", "r²SCAN single point, 3 runs (28 atoms): from 23 s (20 k-points) to 2.1 min (100 k-points) on 4 vCPUs, summing to 3.4 min.", "r²SCAN relaxation (28 atoms, 36 k-points, 7 steps): 26 s on 4 vCPUs (AMD EPYC 9R45).", "r²SCAN single point with band energies, 3 runs (28 atoms, 36 k-points): from 39 s (bands at 21 k-points) to 84 s (bands at 43 k-points) on 4 vCPUs (Intel Xeon 6975P-C), summing to 2.9 min.", "r²SCAN+SOC single point with band energies (28 atoms, 20 k-points, bands at 12 k-points): 2.0 min on 4 vCPUs (Intel Xeon Platinum 8488C).", "r²SCAN+SOC single point with band energies (28 atoms, 20 k-points, with a search for the band edges over many further k-points): 4 s on one H100 GPU.", "Together these used 36 vCPU-minutes and 4 s of an H100."]}}